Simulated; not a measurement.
{"material": "amorphous La₅₉Hf₄₁ oxide", "family": "amorphous high-κ oxides", "design": {"base": "La", "second": "Hf", "second_percent": 41, "third": null, "third_percent": 0, "fourth": null, "fourth_percent": 0, "nitrogen": 0}, "nominal_atomic_percent": {"Hf": 15.16, "La": 21.81, "O": 63.03}, "method": "One cell of this glass, which learned potentials quenched from the melt and DFT then relaxed. One cell's values scatter about the glass's. Springs kept the hot anions from pairing. So fast a quench leaves more disorder than a real glass has, and the composition may really crystallise or unmix. VASP then calculated the cells in r²SCAN+rVV10 at one k-point, without spin. A cell counts as relaxed if no force is over 0.15 eV/Å. A learned potential proposes how the ions follow a strain or a field, and directions in which it slides are pinned. That can leave one cell's modulus a fifth too high. The moduli are Voigt's averages, an upper bound. Neighbours are counted within 1.32 times the cation's usual distance to its three nearest anions, and their means are over the cations. The mean bond length averages each kind of bond's median. The formation energy is from the elements' crystals and molecules, whose runs had their own cutoff and k-meshes, with no correction. The electrons' responses are plain r²SCAN's. The spectrum is of independent electrons on a finer mesh, with the empty bands raised by HSE06's shift. Tauc's line is fitted where α is 30,000 to 200,000 per cm, and no gap is given where it ends well below the cells' lowest transitions. The index is at 633 nm, from ε∞ in a finite field, with that spectrum's dispersion.", "check_against_measurements": {"summary": "Against measurements on dense films and bulk glasses of oxides and oxynitrides, this method's mean error, and its root-mean-square error in a change, were: density 1% low and 5% (45 cases); Young's modulus 18% low and 21% (29 cases); index 1% high and 3% (34 cases); dielectric constant κ 3% low and 37% (76 cases); Tauc gap 13% low and 23% (31 cases, and 1 with no value). Over amorphous materials of all sorts, they were 1% high and 2% for 50 bond lengths, and 1% high and 13% for 53 coordination numbers. No formation energy or thermal conductivity was compared.", "properties": {"density": {"bar": "met", "least_change_taken_as_resolved": "12%"}, "Young's modulus": {"bar": "missed, with an error in a change of 21% (23% among films), against a bar of 11% and 64% for predicting no change", "least_change_taken_as_resolved": "26%"}, "refractive index": {"bar": "missed, with an error in a change of 4.1% among films, against a bar of 3.5% and 19% for predicting no change", "least_change_taken_as_resolved": "7%"}, "dielectric constant κ": {"bar": "missed, with an error in a change of 37% (45% among films), against a bar of 15% and 90% for predicting no change", "least_change_taken_as_resolved": "57%"}, "Tauc gap": {"bar": "missed, with an error in a change of 23%, against a bar of 9% and 39% for predicting no change", "least_change_taken_as_resolved": "26%"}, "mean bond length": {"bar": "missed, with an error in a change of 2.7% among films, against a bar of 2% and 22% for predicting no change", "least_change_taken_as_resolved": "4%"}, "mean coordination number": {"bar": "missed, with an error in a change of 13% (15% among films), against a bar of 10% and 69% for predicting no change", "least_change_taken_as_resolved": "17%"}}}, "known_limit": "In the comparison with measurements, five of nine films with much La or Zr had a calculated κ of 1.6 to 1.8 times the measured one, though two of LaLuO₃ had a third too little. So a rise in κ that comes from adding either may not be real.", "atoms_in_the_cell": {"Hf": 15, "La": 22, "O": 63}, "density_g_per_cm3": 7.329, "youngs_modulus_gpa": 93.937, "mean_coordination": 6.486, "mean_bond_length_angstrom": 2.335, "formation_energy_ev_per_atom": -3.735, "static_dielectric_constant": 21.966, "refractive_index": 2.059, "tauc_gap_ev": 5.22, "bulk_modulus_gpa": 89.552, "shear_modulus_gpa": 35.444, "electronic_dielectric_constant": 4.112, "hse06_gap_between_levels_at_gamma_ev": 4.968, "failures": [], "structure_from_the_learned_potential": {"cubic_cell_side_angstrom": 11.543, "positions_angstrom": {"Hf": [[10.764, 0.366, 7.575], [10.927, 9.617, 11.02], [10.024, 1.266, 10.42], [4.832, 2.136, 9.76], [9.712, 11.23, 4.673], [4.71, 10.719, 7.297], [1.392, 0.832, 10.76], [4.398, 3.305, 4.771], [4.605, 7.089, 5.492], [1.759, 8.797, 8.794], [5.412, 8.324, 1.803], [7.154, 2.25, 0.085], [8.084, 2.159, 3.265], [1.728, 10.723, 6.018], [6.127, 7.844, 8.056]], "La": [[7.58, 8.527, 4.778], [8.203, 10.607, 1.608], [10.631, 7.54, 3.205], [10.41, 3.848, 1.335], [5.11, 11.445, 3.524], [0.604, 0.28, 2.382], [2.506, 6.08, 2.673], [0.162, 2.982, 4.86], [4.269, 5.861, 10.82], [9.935, 4.168, 8.785], [0.653, 6.505, 11.259], [8.006, 7.084, 10.954], [7.569, 1.734, 6.735], [4.119, 10.386, 11.208], [7.443, 10.623, 9.578], [3.199, 2.813, 1.364], [5.92, 4.638, 7.601], [9.135, 5.448, 5.523], [10.155, 8.385, 7.574], [1.311, 5.79, 6.538], [2.35, 2.541, 7.795], [6.51, 5.195, 2.849]], "O": [[0.347, 10.677, 4.505], [6.722, 2.568, 9.381], [9.027, 2.957, 10.937], [10.158, 1.378, 5.836], [3.953, 1.83, 3.439], [1.677, 10.362, 10.249], [4.018, 0.712, 8.461], [10.227, 6.008, 7.542], [0.402, 10.247, 7.513], [5.285, 3.201, 0.078], [2.566, 3.636, 5.59], [0.104, 8.541, 1.013], [0.347, 1.242, 9.065], [6.599, 3.078, 4.202], [2.92, 9.708, 7.437], [7.936, 8.43, 8.867], [0.426, 3.777, 7.534], [5.182, 5.169, 5.305], [2.61, 7.392, 9.921], [5.6, 0.584, 10.923], [8.22, 3.979, 7.13], [9.392, 10.539, 6.534], [2.761, 7.037, 4.858], [7.09, 6.86, 6.498], [0.032, 2.339, 11.422], [10.008, 10.822, 9.391], [8.324, 0.528, 11.238], [9.77, 7.768, 5.387], [8.454, 6.602, 3.345], [6.287, 6.346, 9.465], [3.703, 7.392, 1.214], [1.158, 0.987, 6.448], [0.883, 2.527, 2.718], [4.13, 3.938, 8.965], [4.464, 6.712, 7.473], [2.392, 0.481, 0.964], [9.066, 9.136, 11.483], [7.772, 0.458, 4.543], [6.627, 9.635, 2.951], [2.493, 4.949, 0.474], [6.906, 1.095, 1.894], [11.457, 8.232, 9.699], [9.36, 1.624, 8.489], [6.283, 6.536, 0.924], [11.139, 11.476, 0.228], [5.188, 2.599, 6.501], [10.032, 5.618, 10.926], [4.223, 10.024, 1.931], [6.605, 11.367, 7.507], [9.814, 0.843, 2.863], [5.555, 7.339, 3.656], [4.123, 4.471, 2.922], [0.955, 7.787, 7.298], [5.488, 8.946, 6.215], [2.828, 2.117, 10.44], [0.128, 5.809, 1.899], [5.241, 9.501, 8.949], [9.547, 3.51, 3.777], [11.49, 5.4, 4.785], [6.263, 9.218, 0.153], [3.68, 11.183, 5.505], [7.877, 3.486, 1.625], [9.385, 9.645, 3.427]]}}, "structure_relaxed_by_dft": {"cubic_cell_side_angstrom": 11.517, "positions_angstrom": {"Hf": [[10.741, 0.364, 7.54], [10.923, 9.616, 10.982], [9.98, 1.273, 10.393], [4.805, 2.135, 9.732], [9.701, 11.21, 4.645], [4.693, 10.691, 7.294], [1.371, 0.86, 10.726], [4.393, 3.298, 4.76], [4.593, 7.081, 5.48], [1.73, 8.765, 8.773], [5.418, 8.311, 1.772], [7.112, 2.267, 0.084], [8.071, 2.163, 3.262], [1.717, 10.635, 6.021], [6.11, 7.816, 8.034]], "La": [[7.572, 8.503, 4.761], [8.19, 10.595, 1.602], [10.63, 7.552, 3.203], [10.391, 3.854, 1.336], [5.142, 11.424, 3.555], [0.639, 0.223, 2.373], [2.554, 6.122, 2.652], [0.196, 2.966, 4.817], [4.264, 5.812, 10.768], [9.923, 4.16, 8.78], [0.675, 6.524, 11.275], [8.014, 7.048, 10.925], [7.567, 1.709, 6.727], [4.065, 10.367, 11.214], [7.394, 10.562, 9.61], [3.184, 2.807, 1.368], [5.909, 4.621, 7.573], [9.131, 5.418, 5.51], [10.121, 8.376, 7.56], [1.316, 5.781, 6.553], [2.341, 2.513, 7.758], [6.505, 5.184, 2.839]], "O": [[0.335, 10.612, 4.493], [6.705, 2.57, 9.367], [8.985, 2.961, 10.914], [10.13, 1.381, 5.804], [3.972, 1.817, 3.427], [1.641, 10.328, 10.235], [3.979, 0.698, 8.463], [10.22, 6.006, 7.541], [0.399, 10.215, 7.538], [5.257, 3.247, 0.06], [2.553, 3.621, 5.572], [0.145, 8.583, 1.036], [0.349, 1.211, 9.032], [6.602, 3.095, 4.213], [2.921, 9.686, 7.457], [7.918, 8.399, 8.826], [0.424, 3.763, 7.551], [5.152, 5.156, 5.3], [2.552, 7.292, 9.837], [5.544, 0.608, 10.93], [8.199, 3.968, 7.119], [9.378, 10.515, 6.505], [2.746, 7.031, 4.849], [7.05, 6.828, 6.457], [0.019, 2.367, 11.346], [9.971, 10.794, 9.391], [8.284, 0.544, 11.218], [9.751, 7.751, 5.368], [8.427, 6.587, 3.329], [6.293, 6.303, 9.427], [3.689, 7.438, 1.114], [1.135, 0.939, 6.424], [0.907, 2.489, 2.674], [4.105, 3.926, 8.913], [4.441, 6.695, 7.46], [2.403, 0.469, 0.939], [9.07, 9.095, 11.481], [7.741, 0.441, 4.525], [6.625, 9.586, 2.931], [2.483, 4.946, 0.485], [6.881, 1.111, 1.899], [11.416, 8.196, 9.676], [9.347, 1.629, 8.46], [6.278, 6.53, 0.91], [11.107, 11.48, 0.24], [5.161, 2.543, 6.472], [10.023, 5.606, 10.926], [4.224, 10.009, 1.96], [6.587, 11.339, 7.529], [9.795, 0.848, 2.859], [5.474, 7.316, 3.615], [4.116, 4.469, 2.914], [0.958, 7.819, 7.213], [5.481, 8.933, 6.202], [2.81, 2.143, 10.415], [0.146, 5.814, 1.938], [5.216, 9.457, 8.94], [9.534, 3.511, 3.774], [11.482, 5.359, 4.8], [6.273, 9.231, 0.139], [3.661, 11.129, 5.494], [7.866, 3.487, 1.636], [9.368, 9.623, 3.408]]}}, "run_times": ["melt and quench on the learned potential PET-MAD-S 1.6 (with VASP's single points, to correct its pressure), 5 runs (100 atoms): 4,821 to 12,018 s each on 4 vCPUs (AMD EPYC, Intel Xeon).", "r²SCAN+rVV10 relaxation in VASP, 6 runs (100 to 103 atoms): 578 to 1,231 s each on 16 vCPUs (AMD EPYC, Intel Xeon).", "r²SCAN response to a field in VASP, 4 runs (100 to 103 atoms): 1,911 to 3,704 s each on 16 vCPUs (Intel Xeon).", "r²SCAN+rVV10 force constants in VASP, 4 runs (100 to 103 atoms): 1,093 to 2,779 s each on 16 vCPUs (AMD EPYC, Intel Xeon).", "r²SCAN+rVV10 elastic constants in VASP, 6 runs (100 to 103 atoms): 1,703 to 6,349 s each on 16 vCPUs (AMD EPYC, Intel Xeon).", "HSE06 levels in VASP, 4 runs (100 to 103 atoms): 337 to 788 s each on 16 vCPUs (AMD EPYC, Intel Xeon).", "r²SCAN optical spectrum in VASP, 4 runs (100 to 103 atoms): 1,047 to 1,481 s each on 16 vCPUs (AMD EPYC, Intel Xeon).", "melt and quench on the learned potential PET-MAD-S 1.6 (103 atoms): 7,863 s on 4 vCPUs (Intel Xeon)."]}